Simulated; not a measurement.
{"formula": "SrCaSnCl6", "space_group": "P4_2nm", "property": "orbital make-up of the electronic states", "method": {"name": "r²SCAN+rVV10, with Löwdin's projections of the states", "program": "our DFT code", "known_error": "In our tests on 61 crystals, our DFT code and VASP agreed within 0.05 eV on a centre and 1 point on a share nine times in ten, but another choice of orbitals often changes a share by 10 to 60% of itself, and typically moves a centre by 0.1 eV, or by 0.3 for an early metal's d and 0.7 for a metal's p."}, "notes": ["Our DFT code projects the states on free atoms' orbitals, made orthogonal by Löwdin's method, and our own script averages over energy, so counts and shares are approximate.", "A shell's centre is the mean energy of the middle 80% of its filled states, over all its element's atoms, and its marks are the means around their 10% and 90% points. Its count includes its share of the bonds, so a formally empty shell has one too.", "Energies are from the valence-band top, and states are counted down to −17 eV. A shell may have gaps between its marks, so its centre is a mean and needn't be a level. Weight in a distant band can pull a mark far out, and the centre too.", "The shares of the highest filled and the lowest empty state are means over any states that are degenerate with them. Those within 0.3 eV can differ, since a flatter band nearby can outweigh that state.", "The rest of the states lies in shells that aren't named, such as most elements' outer s, or in no orbital, as between the atoms. Most metals' empty p shells aren't projected on, so their neighbours' counts and shares take in part of that weight.", "The empty d shells of Sr and Ca are projected on for the shares, and not for the counts.", "The d shells of Sr and Ca are wide enough to take in part of the neighbours' states, so their weight in the filled states can be too high.", "These states are calculated without spin–orbit coupling, which would split Sn 5p.", "The remaining notes are on the crystal's structure and ground state.", "The gap of a halide in r²SCAN+rVV10 is typically 25 to 35% too narrow, by our tests.", "With spin–orbit coupling a gap in r²SCAN+rVV10 is usually too narrow, so it needn't be nearer the real one than the gap without."], "structure": {"cell": {"a": 6.532, "c": 12.951}, "sites": [["Sr", "2a", 0, 0, 0], ["Ca", "2a", 0, 0, 0.3333], ["Sn", "2a", 0, 0, 0.6671], ["Cl", "4c", 0.1906, 0.1906, 0.4944], ["Cl", "4c", 0.1948, 0.1948, 0.1742], ["Cl", "4c", 0.2036, 0.2036, 0.8314]], "relaxed_in": "r²SCAN+rVV10", "starting_structure": "a calculated one from the Alexandria database"}, "values": {"filled_shells": {"Sn 5s": {"electrons_per_atom": 2.0, "centre_eV": -4.24, "lower_mark_eV": -7.0, "upper_mark_eV": -0.1}, "Sn 5p": {"electrons_per_atom": 1.3, "centre_eV": null, "lower_mark_eV": null, "upper_mark_eV": -2.8}, "Cl 3p": {"electrons_per_atom": 5.7, "centre_eV": -2.34, "lower_mark_eV": -3.4, "upper_mark_eV": -1.5}}, "shares_within_0.3_eV_of_the_valence_band_top_percent": {"Cl 3p": 60, "Sn 5s": 33, "Ca 3d": 2, "Sr 4d": 2, "the rest": 3}, "shares_within_0.3_eV_of_the_conduction_band_bottom_percent": {"Sn 5p": 69, "Cl 3p": 11, "Ca 3d": 6, "Sr 4d": 3, "the rest": 11}, "shares_of_the_highest_filled_state_percent": {"Cl 3p": 62, "Sn 5s": 34, "Ca 3d": 2, "Sr 4d": 1, "the rest": 2}, "shares_of_the_lowest_empty_state_percent": {"Sn 5p": 65, "Cl 3p": 9, "Ca 3d": 7, "Sr 4d": 5, "the rest": 14}}, "ground_state": {"method": "r²SCAN+rVV10", "program": "our DFT code", "energy_above_hull_meV_per_atom": 64, "magnetic_order": "none"}, "notes_on_the_results": {"notes": ["Part of Sn 5p lies far down, among the s bands, which pull its lower mark down to −14.5 eV, and can pull its centre too, which comes out at −4.99 eV, so neither is given as a value."]}, "run_times": {"this_property": ["Our DFT code, r²SCAN+rVV10 single point with density of states, 2 runs (18 atoms, 48 k-points, 405-point k-mesh for the density of states): 47 to 76 s each on 16 vCPUs (Intel Xeon).", "Of these, the runs added for the analysis of the shells (methods run: r²SCAN+rVV10) used 20 vCPU-minutes.", "Of these, the runs added for the analysis of the band edges (methods run: r²SCAN+rVV10) used 13 vCPU-minutes.", "A calculation may also rest on runs that weren't added for it."]}}